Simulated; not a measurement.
{"subject": "A step of wet etching: the Ge–Ge bond of Ge(OH)₃–GeH₃, attacked in water by H₂O₂ with F⁻, as an oxidant, with 3 further water molecules", "context": "The cluster is a free molecule that stands for one site of germanium, with no lattice to hold it. The etchant is met in buffered HF with H₂O₂. Clusters and etchants are crossed systematically, so this needn't be a workable etch, and one step's rate isn't a film's etch rate.", "cluster_smiles": "[OH][Ge:1]([OH])([OH])[GeH3:2]", "etchant_smiles": "[OH:3][OH:4].[F-]", "numbered_atoms": "1 is the centre, 2 leaves it, and 3 or an atom like it attacks, and parts from 4. Protons on N, O, S and halogens are free to move, so the names are of the starting forms.", "total_charge": -1, "method": {"search": "A learned potential (OrbMol-v2), with a correction for the solvent that we fitted to DFT, searched at random for the complexes, intermediates and saddles, with protons passing directly or by way of the other molecules. It kept only paths on which the named etchant breaks the named bond, though a water may bind the centre too, and which leave the cluster's other bonds whole. So an attack by another of the molecules, on another bond or on a capping group may be faster. Most of that search ran on a quicker network that we taught to copy the potential, which then refined the lowest. All structures are closed shells, so no path by way of radicals, or of the solid's own electrons and holes, was searched.", "structures_and_vibrations": "B3LYP-D4 in PySCF, in a C-PCM continuum of water with SMD's radii (but at least 2 Å for metals), then converged the lowest candidates, followed each saddle downhill to both its ends by relaxations in short steps, and gave the vibrations, by differences of its forces. Its basis is def2-SVP on H to F, and def2-TZVP on heavier atoms without the main groups' f functions, with diffuse functions on N, chalcogens and halogens. Every structure, vibration and energy here is from DFT or beyond. ", "energies": "Final energies are single points by PySCF, in the def2-TZVPD basis with density fitting, in SMD's continuum of water at 25 °C, with SMD18's radii for Br and I and at least 2 Å for each metal. Elements past Kr have def2's scalar-relativistic core potentials, and there is no other relativity, no spin–orbit coupling and no counterpoise correction. The second continuum is C-PCM, with 1.2 times the van der Waals radii (1.32 Å for H, and at least 2.4 Å for metals) and no surface tensions. The values in a vacuum are on the same structures. There most ions with two or more negative charges don't bind their last electrons, which only the basis holds in. CCSD(T) is a composite estimate of its basis limit in a vacuum, with ωB97M-V's solvation energy added: Hartree–Fock in quadruple zeta, MP2's correlation extrapolated from triple and quadruple zeta (both by PySCF), and Psi4's DLPNO-CCSD(T) less its local MP2 in triple zeta, with its normal cut-offs, but for a tight one on pairs and looser ones on triples. The bases are jun-cc-pV(n+d)Z for H, B to F and Al to Cl, cc-pwCVnZ for the d block, and aug-cc-pwCVnZ less its highest diffuse shell for the heavier p block, with core potentials from Cu on. The d block's outer cores and the heavier p block's d shells are correlated, and other cores are frozen. On 14 small reactions of ours, the local approximation was 0.014 eV (0.6% of their mean size) from canonical CCSD(T) on average, and at most 0.04 eV (3%), and bound every complex a little too weakly.", "charges_and_bond_orders": "Charges, Wiberg's bond orders (both in intrinsic atomic orbitals) and frontier levels are ωB97M-V's in SMD. Atoms are numbered by their lines in that point's own structure, and angles are in degrees.", "free_energies": "A free energy adds to each method's energy the zero-point and thermal terms of a rigid rotor and harmonic oscillator, with Grimme's free-rotor entropy for soft modes, at 1 mol/L. Each state is the lowest arrangement that was found for it, with no symmetry number or entropy of conformers, so values are for one bond. Changes of conformer and of hydrogen bonds, the moves of protons away from an intermediate's centre or within the reactants' and products' complexes, and a metal's uptake of water are all taken to be fast.", "barriers_and_rates": "The barrier is the largest rise in free energy along the path, from the separate reactants, their complex, or any intermediate that is reached before that rise's top. B3LYP-D4, with estimated thermal terms, judges which minima off the path are so reached. But where such a minimum seemed deep enough to raise the barrier, and its way in lay within about 30 kJ/mol of that top, ωB97M-V at 25 °C settles it for all methods. Every method's barrier is along the path that is lowest by ωB97M-V, which needn't be its own lowest. Rates are Eyring's, with no tunnelling or recrossing. The continuum is that of pure water at 25 °C at every temperature, which is a rough stand-in for a hot or concentrated bath, and its own entropy is counted in the energy. Bringing molecules together costs a gas's entropy here, so a barrier from the separate reactants probably grows too fast with temperature, by roughly 15 kJ/mol in 100 K, and these rates give no reliable activation energy."}, "known_errors": "These calculations missed their check against measurements, in every method. On 31 measured rates of molecules in water, ωB97M-V's barriers are 13 kJ/mol (17%) off on average, which is over a hundredfold in rate. It orders 49 of 53 clearly different pairs of molecules' rates rightly, but its differences are about as far off as the measured ones are large. Against 19 etch rates of Si, Ge and their compounds, each taken as one site's barrier, it's 27 kJ/mol (30%) off, and orders only 16 of 21 clear pairs rightly, so it doesn't predict selectivities. Its 22 activation energies are 30 kJ/mol (51%) too low on average. No molecule tested an oxidation, fluoride's attack on Si, or any bond of Si or Ge but Si–O, and nothing tested HfO₂, ZrO₂, a low-k film or any III–V compound but AlN. For bonds of Ge, ωB97M-V rightly makes SiGe slower than Si in TMAH, but with a barrier 40 kJ/mol (46%) too high. That of Ge in H₂O₂ is 57 (83%) too high, which wrongly makes it slower than Si there, though it really etches far faster. In our oxidations by peroxides, ωB97M-V is on average 14 kJ/mol (about 12% of the barrier) above CCSD(T) at 100 highest saddles whose O–O is over 1.7 Å, by up to 49, but on average level with it at 292 shorter ones. So a barrier with a long O–O is probably too high, and its choice between two mechanisms with unlike O–O lengths is unreliable. The products' complex is the lowest oxidised form that was found, which may lie further steps beyond the last saddle. In our own tests, three new searches in place of the one, with an earlier and less thorough way of following them up, moved 102 barriers by 4 kJ/mol (6%) on average, 13 of them by over 10, and by at most 26. Converging and vibrating the structures again in a triple-zeta basis on every atom moved 21 smaller cases' barriers by 1.2 kJ/mol (1.4%) on average, and by at most 4. The forces leave out the grid's response. Adding it, on a finer grid, moved 34 structures' free energies by 0.3 kJ/mol on average (0.4% of a typical barrier), and by at most 3.", "separate_reactants": {"about": "The zero of every level is the cluster alone at 1 mol/L, and the etchant together with its waters at 1 mol/L, each in the continuum. That leaves out the coming together of F⁻ and H₂O₂ from a dilute bath, whose free energy is −6 kJ/mol by ωB97M-V at 1 mol/L, from three waters round each. The etchant's waters are arranged as in a further search, for forms with fewer hydrogen bonds, whose softer vibrations lower the free energy. ", "cluster": {"centre": "Ge2", "centre's_charge": 1.37, "centre's_neighbours": [{"atoms": "Ge2–Ge5", "group": "GeH₃, which leaves", "length_ang": 2.442, "bond_order": 0.9, "charge": 0.26}, {"atoms": "Ge2–O1", "group": "OH", "length_ang": 1.804, "bond_order": 0.75, "charge": -0.89, "hydrogen_bonds_accepted": 0, "angle_from_the_leaving_atom": 117}, {"atoms": "Ge2–O3", "group": "OH", "length_ang": 1.799, "bond_order": 0.76, "charge": -0.88, "hydrogen_bonds_accepted": 0, "angle_from_the_leaving_atom": 117}, {"atoms": "Ge2–O4", "group": "OH", "length_ang": 1.813, "bond_order": 0.73, "charge": -0.89, "hydrogen_bonds_accepted": 0, "angle_from_the_leaving_atom": 114}], "highest_filled_eV": -9.989, "lowest_empty_eV": 0.733}, "etchant_with_its_waters": {"molecules": "H₂O₂ + F⁻ + 3 H₂O", "highest_filled_eV": -10.671, "imaginary_modes_counted_as_real_per_cm": ["10i"]}}, "mechanism": "oxidation in several steps", "lowest_path_found": [{"point": "the reactants' complex", "molecules": "Ge₂H₆O₃ + H₂O₂ + F⁻ + 3 H₂O", "free_energy_at_25_C_kJ_per_mol": {"ωB97M-V": 28.3, "PBE0-D3(BJ)": 21.9, "r²SCAN-D4": 16.7, "LC-ωPBE-D3(BJ)": 33.0, "ωB97M-V in C-PCM": 12.8}, "energy_without_thermal_terms_by_ωB97M-V_kJ_per_mol": -66.0, "centre": "Ge2", "centre's_charge": 1.32, "centre's_neighbours": [{"atoms": "Ge2–Ge5", "group": "GeH₃, which leaves", "length_ang": 2.43, "bond_order": 0.93, "charge": 0.29}, {"atoms": "Ge2–O1", "group": "OH", "length_ang": 1.8, "bond_order": 0.78, "charge": -0.89, "hydrogen_bonds_accepted": 0, "angle_from_the_leaving_atom": 113}, {"atoms": "Ge2–O3", "group": "OH", "length_ang": 1.815, "bond_order": 0.72, "charge": -0.86, "hydrogen_bonds_accepted": 1, "angle_from_the_leaving_atom": 116}, {"atoms": "Ge2–O4", "group": "OH", "length_ang": 1.807, "bond_order": 0.75, "charge": -0.87, "hydrogen_bonds_accepted": 1, "angle_from_the_leaving_atom": 111}]}, {"point": "saddle 1", "what": "Between the two ends of its descents, Ge2–O7 forms and H14 moves from O7 to F8.", "unstable_mode_per_cm": "76i", "that_mode_mostly_changes": ["Ge2–O7", "F8–H14", "O7–H14"], "free_energy_at_25_C_kJ_per_mol": {"ωB97M-V": 67.2, "PBE0-D3(BJ)": 65.3, "r²SCAN-D4": 55.0, "LC-ωPBE-D3(BJ)": 73.6, "ωB97M-V in C-PCM": 46.8}, "energy_without_thermal_terms_by_ωB97M-V_kJ_per_mol": -14.1, "centre": "Ge2", "centre's_charge": 1.32, "centre's_neighbours": [{"atoms": "Ge2–Ge5", "group": "GeH₃, which leaves", "length_ang": 2.431, "bond_order": 0.91, "charge": 0.28}, {"atoms": "Ge2–O1", "group": "OH", "length_ang": 1.847, "bond_order": 0.68, "charge": -0.91, "hydrogen_bonds_accepted": 0, "angle_from_the_leaving_atom": 102}, {"atoms": "Ge2–O3", "group": "OH", "length_ang": 1.831, "bond_order": 0.69, "charge": -0.85, "hydrogen_bonds_accepted": 1, "angle_from_the_leaving_atom": 120}, {"atoms": "Ge2–O4", "group": "OH", "length_ang": 1.819, "bond_order": 0.71, "charge": -0.85, "hydrogen_bonds_accepted": 1, "angle_from_the_leaving_atom": 123}, {"atoms": "Ge2–O7", "group": "OH(O)", "length_ang": 2.361, "bond_order": 0.22, "charge": -0.47, "hydrogen_bonds_accepted": 0, "angle_from_the_leaving_atom": 80}], "other_changing_bonds": [{"atoms": "O7–H14", "length_ang": 1.17, "bond_order": 0.47}, {"atoms": "F8–H14", "length_ang": 1.179, "bond_order": 0.37}]}, {"point": "intermediate 1", "what": "an adduct", "molecules": "Ge₂H₇O₅⁻ + HF + 3 H₂O", "free_energy_at_25_C_kJ_per_mol": {"ωB97M-V": 66.3, "PBE0-D3(BJ)": 64.1, "r²SCAN-D4": 52.0, "LC-ωPBE-D3(BJ)": 74.6, "ωB97M-V in C-PCM": 42.4}, "energy_without_thermal_terms_by_ωB97M-V_kJ_per_mol": -16.7, "centre": "Ge2", "centre's_charge": 1.32, "centre's_neighbours": [{"atoms": "Ge2–Ge5", "group": "GeH₃, which leaves", "length_ang": 2.438, "bond_order": 0.9, "charge": 0.26}, {"atoms": "Ge2–O1", "group": "OH", "length_ang": 1.872, "bond_order": 0.64, "charge": -0.93, "hydrogen_bonds_accepted": 0, "angle_from_the_leaving_atom": 98}, {"atoms": "Ge2–O3", "group": "OH", "length_ang": 1.838, "bond_order": 0.68, "charge": -0.85, "hydrogen_bonds_accepted": 1, "angle_from_the_leaving_atom": 121}, {"atoms": "Ge2–O4", "group": "OH", "length_ang": 1.83, "bond_order": 0.7, "charge": -0.85, "hydrogen_bonds_accepted": 1, "angle_from_the_leaving_atom": 126}, {"atoms": "Ge2–O7", "group": "O(O)", "length_ang": 2.162, "bond_order": 0.33, "charge": -0.49, "hydrogen_bonds_accepted": 1, "angle_from_the_leaving_atom": 84}]}, {"point": "saddle 2", "what": "Between the two ends of its descents, Ge5–O7 forms, Ge2–Ge5 breaks, O6–O7 breaks, H21 moves from F8 to O11 and H24 moves from O11 to O6.", "unstable_mode_per_cm": "505i", "that_mode_mostly_changes": ["O6–O7", "Ge5–O7"], "free_energy_at_25_C_kJ_per_mol": {"ωB97M-V": 137.0, "PBE0-D3(BJ)": 113.6, "r²SCAN-D4": 72.7, "LC-ωPBE-D3(BJ)": 163.2, "ωB97M-V in C-PCM": 115.6}, "energy_without_thermal_terms_by_ωB97M-V_kJ_per_mol": 59.9, "centre": "Ge2", "centre's_charge": 1.46, "centre's_neighbours": [{"atoms": "Ge2–Ge5", "group": "GeH₃(O), which leaves", "length_ang": 2.602, "bond_order": 0.6, "charge": 0.22}, {"atoms": "Ge2–O1", "group": "OH", "length_ang": 1.822, "bond_order": 0.68, "charge": -0.87, "hydrogen_bonds_accepted": 1, "angle_from_the_leaving_atom": 107}, {"atoms": "Ge2–O3", "group": "OH", "length_ang": 1.848, "bond_order": 0.65, "charge": -0.91, "hydrogen_bonds_accepted": 0, "angle_from_the_leaving_atom": 96}, {"atoms": "Ge2–O4", "group": "OH", "length_ang": 1.826, "bond_order": 0.7, "charge": -0.91, "hydrogen_bonds_accepted": 0, "angle_from_the_leaving_atom": 149}, {"atoms": "Ge2–O7", "group": "O(Ge)(O)", "length_ang": 1.879, "bond_order": 0.61, "charge": -0.56, "hydrogen_bonds_accepted": 0, "angle_from_the_leaving_atom": 64}], "other_changing_bonds": [{"atoms": "Ge5–O7", "length_ang": 2.452, "bond_order": 0.25}, {"atoms": "O6–O7", "length_ang": 1.705, "bond_order": 0.7}, {"atoms": "F8–H21", "length_ang": 1.115, "bond_order": 0.43}, {"atoms": "O11–H21", "length_ang": 1.239, "bond_order": 0.4}]}, {"point": "the products' complex", "molecules": "Ge₂H₆O₄ + F⁻ + 4 H₂O", "free_energy_at_25_C_kJ_per_mol": {"ωB97M-V": -336.3, "PBE0-D3(BJ)": -328.3, "r²SCAN-D4": -342.2, "LC-ωPBE-D3(BJ)": -332.4, "ωB97M-V in C-PCM": -347.4}, "energy_without_thermal_terms_by_ωB97M-V_kJ_per_mol": -432.3, "centre": "Ge2", "centre's_charge": 1.76, "centre's_neighbours": [{"atoms": "Ge2–Ge5", "group": "GeH₃(O), which leaves", "length_ang": 3.27, "bond_order": 0, "charge": 0.82}, {"atoms": "Ge2–O1", "group": "OH", "length_ang": 1.778, "bond_order": 0.78, "charge": -0.87, "hydrogen_bonds_accepted": 0}, {"atoms": "Ge2–O3", "group": "OH", "length_ang": 1.762, "bond_order": 0.82, "charge": -0.91, "hydrogen_bonds_accepted": 0}, {"atoms": "Ge2–O4", "group": "OH", "length_ang": 1.781, "bond_order": 0.75, "charge": -0.87, "hydrogen_bonds_accepted": 1}, {"atoms": "Ge2–O6", "group": "O(Ge)", "length_ang": 1.769, "bond_order": 0.75, "charge": -0.93, "hydrogen_bonds_accepted": 1}]}], "barrier": {"at_25_C_kJ_per_mol": {"ωB97M-V": 137.0, "PBE0-D3(BJ)": 113.6, "r²SCAN-D4": 72.7, "LC-ωPBE-D3(BJ)": 163.2, "ωB97M-V in C-PCM": 115.6}, "range_over_the_methods_kJ_per_mol": 90.5, "that_range_as_percent_of_ωB97M-V's_barrier": 66, "by_ωB97M-V_it_runs": "from the separate reactants to saddle 2", "its_parts_by_ωB97M-V_kJ_per_mol": {"energy_in_a_vacuum": -40.4, "the_continuum": 100.3, "zero_point_energy": 4.7, "thermal_enthalpy": -10.1, "minus_T_times_entropy": 82.5}, "the_same_rise_by_the_structures'_B3LYP-D4_kJ_per_mol": 112.5}, "rates": [{"celsius": 25, "barrier_by_ωB97M-V_kJ_per_mol": 137.0, "log10_of_the_rate_per_second_with_1_mol_per_L_of_etchant_with_its_parts_together": {"ωB97M-V": -11.2, "PBE0-D3(BJ)": -7.1, "r²SCAN-D4": 0.1, "LC-ωPBE-D3(BJ)": -15.8, "ωB97M-V in C-PCM": -7.5}}, {"celsius": 80, "barrier_by_ωB97M-V_kJ_per_mol": 151.2, "log10_of_the_rate_per_second_with_1_mol_per_L_of_etchant_with_its_parts_together": {"ωB97M-V": -9.5, "PBE0-D3(BJ)": -6.0, "r²SCAN-D4": 0.0, "LC-ωPBE-D3(BJ)": -13.4, "ωB97M-V in C-PCM": -6.3}}], "net_reaction": {"about": "That bond's reaction with the neutral reagent, between separate molecules in the continuum with no explicit water, each at 1 mol/L but for water, which is pure. The path's own products may differ from these, as by taking up water. Against eight measured equilibria, ωB97M-V's net reactions are 28 kJ/mol (109%) too favourable for the four in which HF replaces a borate's OH, and 6 (47%) off on average for the rest.", "smiles": "OO + [OH][Ge]([OH])([OH])[GeH3] >> O + [OH][Ge]([OH])([OH])[O][GeH3]", "free_energy_at_25_C_kJ_per_mol": {"ωB97M-V": -364.1, "PBE0-D3(BJ)": -348.6, "r²SCAN-D4": -358.7, "LC-ωPBE-D3(BJ)": -365.0, "CCSD(T)": -372.7, "ωB97M-V in C-PCM": -367.6}, "energy_without_thermal_terms_by_ωB97M-V_kJ_per_mol": -378.6}, "other_saddles_or_held_points": {"about": "These are the structures' own B3LYP-D4 energies, with no thermal terms, above the reactants' complex. None is on the paths above.", "list": [{"between": ["the reactants' complex", "an intermediate with the bond whole"], "is_a_saddle": true, "energy_kJ_per_mol": 69.7, "changing_bonds_ang": ["Ge–F 2.58"]}, {"between": ["the reactants' complex", "an adduct"], "is_a_saddle": true, "energy_kJ_per_mol": 84.6, "changing_bonds_ang": ["Ge–O 3.24", "O–H 1.43", "F–H 1.01"]}, {"between": ["the reactants' complex", "an adduct"], "is_a_saddle": true, "energy_kJ_per_mol": 93.6, "changing_bonds_ang": ["Ge–O 2.18", "O–H 1.31", "O–H 1.13"]}, {"between": ["the products' complex", "an adduct"], "is_a_saddle": true, "energy_kJ_per_mol": 113.7, "changing_bonds_ang": ["Ge–Ge 2.60", "Ge–O 2.47", "O–O 1.75"]}, {"between": ["the products' complex", "an intermediate with the bond whole"], "is_a_saddle": true, "energy_kJ_per_mol": 131.5, "changing_bonds_ang": ["Ge–Ge 3.39", "Ge–O 2.33", "O–O 1.66", "O–H 2.04"]}]}, "starts_in_the_search": 7419, "series": ["Ge–GeH₃, with OH or GeH₃ on the centre, in which what changes is the number of GeH₃ groups on the centre", "Ge–GeH₃, with H or OH on the centre, in which what changes is the number of OH groups on the centre", "Ge–GeH₃, with OH or F on the centre, in which what changes is the number of F groups on the centre", "M(OH)₃–M′H₃, in which what changes is the elements M and M′", "Ge(OH)₃–GeH₃ with each etchant"], "structures_ang": {"the separate cluster": ["O -0.567 -2.142 0.263", "Ge 0.351 -0.594 0.139", "O 1.337 -0.820 1.627", "O 1.568 -0.811 -1.187", "Ge -0.968 1.454 -0.036", "H -1.269 -2.207 -0.403", "H 1.903 -0.053 1.808", "H 1.298 -0.361 -2.004", "H -2.002 1.441 1.099", "H -1.651 1.455 -1.410", "H -0.002 2.638 0.104"], "the reactants' complex": ["O -2.422 1.448 0.493", "Ge -1.054 0.440 1.086", "O 0.377 1.401 0.517", "O -1.022 -1.104 0.149", "Ge -1.179 -0.002 3.472", "O -0.179 2.472 -1.901", "O -1.454 1.831 -2.126", "F -0.766 -0.587 -2.380", "O 1.815 -0.495 -2.654", "O 2.490 -0.231 0.011", "O 1.173 -2.507 0.971", "H -2.249 1.686 -0.448", "H 1.181 0.826 0.384", "H -0.926 -0.934 -0.837", "H 0.091 -0.768 3.868", "H -2.434 -0.845 3.741", "H -1.257 1.346 4.202", "H 2.012 0.311 -3.154", "H -1.196 0.863 -2.296", "H 2.323 -0.314 -0.960", "H 0.819 -0.519 -2.584", "H 0.074 2.140 -0.993", "H 2.146 -1.076 0.381", "H 0.330 -2.097 0.650", "H 1.308 -3.284 0.408"], "saddle 1": ["O 2.615 -0.747 0.662", "Ge 1.346 0.379 -0.067", "O 0.573 -0.782 -1.254", "O 0.314 0.494 1.426", "Ge 2.709 2.220 -0.883", "O -1.612 1.682 -0.175", "O -0.348 1.814 -0.871", "F -0.877 1.907 -3.158", "O -2.157 -0.783 -1.059", "O -0.370 -1.913 2.492", "O -2.695 -2.399 1.131", "H 2.211 -1.465 1.175", "H 1.036 -1.635 -1.224", "H -0.615 1.852 -2.010", "H 4.184 1.782 -0.898", "H 2.247 2.589 -2.301", "H 2.519 3.412 0.067", "H -1.937 0.782 -0.479", "H -0.087 -1.040 2.115", "H -1.185 -0.904 -1.179", "H -0.519 0.963 1.207", "H 0.325 -2.534 2.227", "H -2.390 -1.358 -0.291", "H -3.416 -2.062 1.684", "H -1.873 -2.253 1.664"], "intermediate 1": ["O 2.593 -0.749 0.516", "Ge 1.280 0.412 -0.143", "O 0.516 -0.782 -1.314", "O 0.368 0.431 1.443", "Ge 2.762 2.173 -0.945", "O -1.550 1.639 -0.109", "O -0.279 1.759 -0.799", "F -0.806 1.957 -3.106", "O -2.201 -0.767 -1.097", "O -0.264 -2.077 2.249", "O -2.732 -2.366 1.113", "H 2.204 -1.443 1.072", "H 0.999 -1.623 -1.278", "H -0.565 1.858 -2.076", "H 4.189 1.615 -1.101", "H 2.262 2.705 -2.298", "H 2.766 3.316 0.085", "H -1.912 0.772 -0.460", "H -0.013 -1.147 2.006", "H -1.232 -0.901 -1.234", "H -0.480 0.899 1.301", "H -0.217 -2.111 3.215", "H -2.429 -1.343 -0.329", "H -3.389 -1.952 1.693", "H -1.871 -2.278 1.597"], "saddle 2": ["O 0.751 -0.624 1.396", "Ge 0.651 1.145 0.974", "O 1.921 1.970 2.033", "O -0.667 1.690 2.114", "Ge 1.929 1.443 -1.273", "O -2.115 1.387 -0.429", "O -0.415 1.378 -0.555", "F -0.728 -2.061 -2.103", "O 1.555 -2.197 -0.704", "O -1.617 -1.854 1.766", "O -2.407 -1.193 -0.701", "H 1.105 -1.164 0.644", "H 2.810 1.850 1.664", "H -1.498 1.698 1.610", "H 1.619 0.505 -2.457", "H 1.927 2.903 -1.775", "H 3.386 1.123 -0.826", "H -2.300 2.003 -1.158", "H 0.750 -2.151 -1.274", "H 2.254 -1.775 -1.226", "H -1.522 -1.641 -1.442", "H -0.743 -1.381 1.716", "H -2.120 -1.388 2.452", "H -2.341 -0.186 -0.679", "H -2.185 -1.479 0.232"], "the products' complex": ["O 1.945 -1.297 2.401", "Ge 1.121 -0.139 1.332", "O 1.331 1.506 1.927", "O 1.763 -0.340 -0.317", "Ge -1.419 -2.195 1.458", "O -0.595 -0.563 1.396", "O -1.188 0.666 -2.521", "F 0.236 3.133 0.315", "O 0.136 -1.769 -2.059", "O -1.867 1.546 0.035", "O 1.253 1.876 -1.740", "H 2.912 -1.234 2.350", "H 0.905 2.187 1.305", "H 1.641 0.499 -0.856", "H -0.568 -3.182 0.644", "H -2.792 -1.929 0.831", "H -1.507 -2.587 2.941", "H -0.359 -2.449 -1.578", "H -0.824 -0.236 -2.377", "H -1.130 2.203 0.146", "H 0.738 -1.372 -1.386", "H -1.556 0.770 0.548", "H -1.514 0.948 -1.632", "H 0.897 2.433 -0.993", "H 0.441 1.525 -2.171"]}, "run_times": ["search by a learned potential (OrbMol-v2) plus a model of solvation (25 atoms): 532 s on 32 vCPUs (AMD EPYC).", "convergence of saddles, with the descents to their ends, by B3LYP-D4 in C-PCM water, in PySCF, 12 runs (25 atoms): 83 to 1,691 s each on 8 vCPUs (AMD EPYC, Intel Xeon).", "relaxation of the lowest candidates by B3LYP-D4 in C-PCM water, in PySCF, 3 runs (25 atoms): 386 to 688 s each on 8 vCPUs (AMD EPYC, Intel Xeon).", "vibrations by B3LYP-D4 in C-PCM water, in PySCF, 6 runs (12 to 25 atoms): 163 to 1,940 s each on 16 vCPUs (AMD EPYC, Intel Xeon).", "def2-TZVPD single points in PySCF, in four functionals in SMD water, and in ωB97M-V also in C-PCM and a vacuum, 12 runs (3 to 25 atoms): 18 to 2,076 s each on 4 vCPUs (AMD EPYC).", "search by a learned potential (OrbMol-v2) plus a model of solvation, 3 runs (11 to 14 atoms): 94 to 355 s each on 16 vCPUs (AMD EPYC).", "relaxation of the lowest candidates by B3LYP-D4 in C-PCM water, in PySCF, 5 runs (3 to 14 atoms): 17 to 258 s each on 4 vCPUs (AMD EPYC).", "vibrations by B3LYP-D4 in C-PCM water, in PySCF, 4 runs (3 to 14 atoms): 7 to 247 s each on 4 vCPUs (AMD EPYC).", "search by a learned potential (OrbMol-v2) plus a model of solvation, 2 runs (3 to 4 atoms): 10 to 60 s each on 4 vCPUs (AMD EPYC)."]}